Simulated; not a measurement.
{"formula": "Cs2Na2IrO4", "space_group": "C2/m", "property": "electronic permittivity and Born charges", "method": {"name": "HSE06 perturbation theory, with the ions held, on the structure from r²SCAN, in its magnetic order and averaged over that order's domains", "program": "dft", "known_error": "In our tests of HSE06 on 15 magnetic insulators, beside four in which it gave no value or didn't finish, the electronic permittivity was typically 6% from the measured one, and no crystal's mean error was much over 10%, except in two compounds of Eu, whose values were 20 and 51% too high, but no tested crystal had a moment on a 4d or 5d metal."}, "notes": ["The indices and the reflectance, at normal incidence, hold well below the gap and above the vibrations, and the polarisability is by Clausius and Mossotti's relation. A single permittivity is a mean over directions, and the single index and the reflectance follow from the mean electronic permittivity. The principal indices are listed lowest first, and the birefringence is their spread.", "Tensors have x along a and y in the plane of a and b, and a Born tensor is that of the atom at its site's listed position, with a row for each direction of the field. An element's sites are numbered in the structure's order.", "The structure's stability wasn't tested in HSE06.", "The values leave out spin–orbit coupling.", "The remaining notes are on the crystal's structure and ground state.", "With spin–orbit coupling a gap in r²SCAN is usually too narrow, so it needn't be nearer the real one than the gap without.", "The magnetic orders were compared without spin–orbit coupling, which is strong on Ir, and can change which is lowest.", "r²SCAN can choose the wrong magnetic order, or give one to a crystal that really has none."], "caution": "Some of these results are doubtful; see the notes after them.", "values": {"electronic_permittivity": 3.58, "refractive_index": 1.89, "principal_refractive_indices": [1.832, 1.853, 1.991], "birefringence": 0.159, "reflectance_below_the_gap": 0.095, "electronic_polarisability_Å3_per_formula_unit": 18.2, "electronic_permittivity_tensor": [[3.94, 0, 0.11], [0, 3.43, 0], [0.11, 0, 3.38]], "born_charges_e": [{"site": "Cs1", "mean": 1.33, "tensor": [[1.53, 0, 0.35], [0, 1.34, 0], [0.21, 0, 1.13]]}, {"site": "Cs2", "mean": 1.49, "tensor": [[1.6, 0, -0.21], [0, 1.54, 0], [-0.15, 0, 1.32]]}, {"site": "Na1", "mean": 1.3, "tensor": [[1.49, 0, 0.01], [0, 1.09, 0], [0.15, 0, 1.34]]}, {"site": "Na2", "mean": 1.08, "tensor": [[0.56, 0, -0.17], [0, 1.37, 0], [-0.18, 0, 1.32]]}, {"site": "Ir1", "mean": 2.68, "tensor": [[4.0, 0, 0.98], [0, 4.58, 0], [1.11, 0, -0.53]]}, {"site": "Ir2", "mean": 2.55, "tensor": [[4.8, 0, 0.23], [0, -1.08, 0], [0.09, 0, 3.93]]}, {"site": "O1", "mean": -1.99, "tensor": [[-3.29, 0, 0.81], [0, -1.2, 0], [0.71, 0, -1.48]]}, {"site": "O2", "mean": -1.92, "tensor": [[-1.9, 0, -0.99], [0, -1.22, 0], [-0.78, 0, -2.65]]}, {"site": "O3", "mean": -1.96, "tensor": [[-2.2, -0.94, -0.2], [-1.13, -2.33, -0.25], [-0.28, -0.24, -1.34]]}]}, "structure": {"cell": {"a": 11.974, "b": 5.915, "c": 9.6, "beta": 104.26}, "sites": [["Cs", "4i", 0.1636, 0, 0.3628], ["Cs", "4i", 0.1734, 0, 0.7432], ["Na", "4i", 0.2839, 0, 0.0749], ["Na", "4i", 0.4757, 0, 0.8439], ["Ir", "2a", 0, 0, 0], ["Ir", "2d", 0, 0.5, 0.5], ["O", "4i", 0.3759, 0, 0.5932], ["O", "4i", 0.3947, 0, 0.3128], ["O", "8j", 0.1166, 0.2289, 0.0293]], "relaxed_in": "r²SCAN", "starting_structure": "a calculated one from the Materials Project"}, "ground_state": {"method": "r²SCAN", "program": "dft", "energy_above_hull_meV_per_atom": 4, "magnetic_order": "antiferromagnetic"}, "notes_on_the_results": {"notes": ["Where the gap without exact exchange is narrow or closed, as it is here, HSE06's electronic permittivity can be far off.", "The remaining notes are on the crystal's structure and ground state.", "The ground state's band edges weren't searched for again with spin–orbit coupling, so its gap with that may be too wide.", "Without a U, the gap in r²SCAN of a compound with moments on an open d shell can be several times too narrow."]}, "run_times": {"this_property": ["HSE06 single point (36 atoms, 12 k-points, spin-polarised): 71 s on 16 vCPUs (AMD EPYC).", "HSE06 DFPT permittivity and Born charges with their ground state (36 atoms, 12 k-points, further k-points of its own for the field's response, spin-polarised): 13 min on 32 vCPUs (AMD EPYC).", "Together these used 7.1 vCPU-hours."]}}